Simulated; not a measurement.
{"formula": "K3Sn5Cl3F10", "space_group": "Cmcm", "property": "electric field gradients and quadrupole couplings", "method": {"name": "r²SCAN+rVV10", "program": "dft", "known_error": "In our tests on 74 crystals, 83 quadrupole couplings of various elements lay typically 10% from the measured ones, and within 25% four times in five, though small ones can be far off."}, "notes": ["The gradients are for atoms at rest. Vzz is the tensor's principal value of largest size. A coupling is the size of eQVzz/h, for the isotope's tabulated quadrupole moment Q (Stone, IAEA, INDC(NDS)-0833, 2021). A site's number counts its element's sites in the structure's order.", "Spin–orbit coupling is left out, which can move the gradients at and beside Sn. In our tests it moved some heavy elements' by next to nothing, and Bi's in Bi₂Se₃ by over half.", "The remaining notes are on the crystal's structure and ground state.", "The gap of a halide in r²SCAN+rVV10 is typically 25 to 35% too narrow, by our tests."], "caution": "Some of these results are doubtful; see the notes after them.", "values": {"sites": {"K1": {"Vzz_1e21_V_per_m2": -1.14, "asymmetry": 0.27, "isotope": "39K", "quadrupole_coupling_size_MHz": 1.67, "highest_NQR_line_MHz": 0.844}, "K2": {"Vzz_1e21_V_per_m2": 0.42, "asymmetry": 0.18, "isotope": "39K", "quadrupole_coupling_size_MHz": 0.616, "highest_NQR_line_MHz": 0.31}, "Sn1": {"Vzz_1e21_V_per_m2": -22.2, "asymmetry": 0.24}, "Sn2": {"Vzz_1e21_V_per_m2": -26.7, "asymmetry": 0.03}, "Sn3": {"Vzz_1e21_V_per_m2": -25.3, "asymmetry": 0.11}, "Cl1": {"Vzz_1e21_V_per_m2": -3.63, "asymmetry": 0.85, "Vzz_axis": "along b", "isotope": "35Cl", "quadrupole_coupling_size_MHz": 7.18, "highest_NQR_line_MHz": 4.0}, "Cl2": {"Vzz_1e21_V_per_m2": 5.16, "asymmetry": 0.63, "Vzz_axis": "towards a neighbouring Sn", "isotope": "35Cl", "quadrupole_coupling_size_MHz": 10.2, "highest_NQR_line_MHz": 5.43}, "F1": {"Vzz_1e21_V_per_m2": 7.33, "asymmetry": 0.14}, "F2": {"Vzz_1e21_V_per_m2": 8.64, "asymmetry": 0.15}, "F3": {"Vzz_1e21_V_per_m2": 8.91, "asymmetry": 0.03}, "F4": {"Vzz_1e21_V_per_m2": -4.7, "asymmetry": 0.01}, "F5": {"Vzz_1e21_V_per_m2": -5.33, "asymmetry": 0.25}, "F6": {"Vzz_1e21_V_per_m2": 8.47, "asymmetry": 0.02}}}, "structure": {"cell": {"a": 4.264, "b": 18.889, "c": 20.405}, "sites": [["K", "4a", 0, 0, 0], ["K", "8f", 0, 0.4419, 0.1634], ["Sn", "4c", 0, 0.7962, 0.25], ["Sn", "8f", 0, 0.1315, 0.1495], ["Sn", "8f", 0, 0.3271, 0.4997], ["Cl", "4c", 0, 0.5785, 0.25], ["Cl", "8f", 0, 0.1793, 0.6137], ["F", "4c", 0, 0.3292, 0.25], ["F", "4c", 0, 0.9056, 0.25], ["F", "8f", 0, 0.0268, 0.129], ["F", "8f", 0, 0.1408, 0.0373], ["F", "8f", 0, 0.3754, 0.6007], ["F", "8f", 0, 0.428, 0.0333]], "relaxed_in": "r²SCAN+rVV10", "starting_structure": "a measured one from the Crystallography Open Database"}, "ground_state": {"method": "r²SCAN+rVV10", "program": "dft", "energy_above_hull_meV_per_atom": 0, "magnetic_order": "none"}, "notes_on_the_results": {"notes": ["By Löwdin's projections, Cl1's p orbital along the axis of Vzz holds 1.91 electrons, and the two across it 1.82 each on average; Cl2's p orbital along the axis of Vzz holds 1.76 electrons, and the two across it 1.90 each on average. These counts move charge from anions to cations, so they compare only between sites with like neighbours, and to about 0.03 electron. In our tests an imbalance of under 0.2 electron followed the gradient poorly.", "Where the asymmetry is near 1, Vzz's sign and axis say little."]}, "run_times": {"this_property": ["r²SCAN+rVV10 single point with electric field gradients (42 atoms, 54 k-points): 28 s on 16 vCPUs (AMD EPYC).", "r²SCAN+rVV10 single point (42 atoms, 54 k-points): 48 s on 16 vCPUs (AMD EPYC).", "Together these used 20 vCPU-minutes."]}}